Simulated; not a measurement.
{"material": "amorphous Ge₂₂Se₄₀Te₃₈", "family": "selector and phase-change alloys", "design": {"base": "Ge", "second": "Se", "second_percent": 40, "third": "Te", "third_percent": 38, "fourth": null, "fourth_percent": 0}, "nominal_atomic_percent": {"Ge": 22.0, "Se": 40.0, "Te": 38.0}, "method": "A learned potential (a NEP) cooled 6 melts of about 100 atoms (starting temperature 1200 K) at 0.7 K/ps, under 0.3 GPa, and another, PET-MAD, annealed them. r²SCAN+rVV10 then relaxed each glass's atoms and volume at 0 K. The melts were cooled under a load, which was chosen to bring six trial glasses near their measured densities. So fast a quench leaves more disorder than a real glass has, and the composition may really crystallise or unmix. VASP then calculated the cells in r²SCAN+rVV10 at one k-point, without spin. A cell counts as relaxed if no force is over 0.15 eV/Å. A learned potential proposes how the ions follow a strain or a field, and directions in which it slides are pinned. That can leave one cell's modulus a fifth too high. The moduli are Voigt's averages, an upper bound. Neighbours are counted within 0.4 Å of the sum of their covalent radii but not across four-membered rings, and their means are over the atoms. The mean bond length averages each kind of bond's median. The formation energy is from the elements' crystals and molecules, whose runs had their own cutoff and k-meshes, with no correction. The electrons' responses are plain r²SCAN's. The spectrum is of independent electrons on a finer mesh, with the empty bands raised by HSE06's shift. Tauc's line is fitted where α is 100,000 to 400,000 per cm. The index is at 1550 nm, from that spectrum alone. The index leaves out the defects' absorption, below the Tauc gap or under 0.25 eV in r²SCAN. A nearly gapless cell's index can be a fifth from the others'.", "check_against_measurements": {"summary": "Against measurements on chalcogenide films and glasses, this method's mean error, and its root-mean-square error in a change, were: density 3% low and 4% (32 cases, and 1 with no value); Young's modulus 14% low and 20% (32 cases); index 7% high and 11% (18 cases); dielectric constant κ 4% high and 24% (8 cases, and 2 with no value); Tauc gap 22% low and 29% (27 cases). Over amorphous materials of all sorts, they were 1% high and 2% for 50 bond lengths, and 1% high and 13% for 53 coordination numbers. Between like materials the Tauc gap did no better than predicting no change. There were too few cases to judge dielectric constant κ. No formation energy or thermal conductivity was compared.", "properties": {"density": {"bar": "met", "least_change_taken_as_resolved": "10%"}, "Young's modulus": {"bar": "missed, with an error in a change of 20%, against a bar of 13% and 44% for predicting no change", "least_change_taken_as_resolved": "22%"}, "refractive index": {"bar": "missed, with an error in a change of 11%, against a bar of 3.5% and 22% for predicting no change", "least_change_taken_as_resolved": "13%"}, "mean bond length": {"bar": "missed, with an error in a change of 2.7% among films, against a bar of 2% and 22% for predicting no change", "least_change_taken_as_resolved": "4%"}, "mean coordination number": {"bar": "missed, with an error in a change of 13% (15% among films), against a bar of 10% and 69% for predicting no change", "least_change_taken_as_resolved": "17%"}}, "failed": {"Tauc gap, between like materials": "an error in a change of 29%, against a bar of 9% and 24% for predicting no change"}}, "remarks": ["Tauc's line is fitted to the cells' mean r²SCAN spectrum of independent electrons, raised by that much, where α is 100,000 to 400,000 cm⁻¹."], "density_g_per_cm3": {"mean": 4.785, "standard_error": 0.031, "cells": 6}, "youngs_modulus_gpa": {"mean": 16.493, "standard_error": 0.659, "cells": 6}, "refractive_index": {"mean": 3.076, "standard_error": 0.047, "cells": 4}, "static_dielectric_constant": {"mean": 13.469, "standard_error": 0.372, "cells": 3}, "tauc_gap_ev": {"mean": 1.057, "standard_error": 0.089, "cells": 4}, "mean_coordination": {"mean": 2.477, "standard_error": 0.011, "cells": 6}, "mean_bond_length_angstrom": {"mean": 2.518, "standard_error": 0.004, "cells": 6}, "formation_energy_ev_per_atom": {"mean": -0.073, "standard_error": 0.003, "cells": 6}, "reuss_lower_bound_on_youngs_modulus_gpa": 14.237, "neighbours": {"Ge": {"Ge": {"number": 0.045, "median_distance_angstrom": 2.534}, "Se": {"number": 3.114, "median_distance_angstrom": 2.387}, "Te": {"number": 0.811, "median_distance_angstrom": 2.613}}, "Se": {"Ge": {"number": 1.712, "median_distance_angstrom": 2.387}, "Te": {"number": 0.292, "median_distance_angstrom": 2.573}}, "Te": {"Ge": {"number": 0.469, "median_distance_angstrom": 2.613}, "Se": {"number": 0.307, "median_distance_angstrom": 2.573}, "Te": {"number": 1.325, "median_distance_angstrom": 2.784}}}, "spectrum": {"note": "Near and below the gap it includes the defect states that so fast a quench leaves.", "photon_energy_ev": [0.1, 0.6, 1.1, 1.6, 2.1, 2.6, 3.1, 3.6, 4.1], "epsilon_2": [0.0, 0.0, 0.307, 2.892, 6.314, 8.539, 9.319, 8.521, 7.235]}, "notes_on_the_results": {"remarks": ["Cell 2 gave no response to a field. The electrons didn't reach self-consistency.", "HSE06's highest filled and lowest empty levels at Γ, which may be a defect's, lie 1.20, 1.36, 1.06, 1.29 eV apart in the cells. It puts the six levels on each side of the gap 0.45 eV further apart, on average, than r²SCAN does.", "The cells' own indices are 3.077, 2.986, 3.204, 3.032, and those cells' mean density is 4.755 g/cm³."]}, "run_times": ["melt and quench on a learned NEP in LAMMPS, and an anneal on PET-MAD-S 1.6, 6 runs (100 atoms): 966 to 1,017 s each on 4 vCPUs (AMD EPYC).", "r²SCAN+rVV10 relaxation in VASP, 6 runs (100 atoms): 871 to 1,940 s each on 16 vCPUs (AMD EPYC, Intel Xeon).", "r²SCAN response to a field in VASP, 3 runs (100 atoms): 2,107 to 3,896 s each on 16 vCPUs (AMD EPYC).", "r²SCAN+rVV10 force constants in VASP, 3 runs (100 atoms): 523 to 1,070 s each on 16 vCPUs (AMD EPYC).", "r²SCAN+rVV10 elastic constants in VASP, 6 runs (100 atoms): 770 to 1,974 s each on 16 vCPUs (AMD EPYC, Intel Xeon).", "HSE06 levels in VASP, 4 runs (100 atoms): 160 to 457 s each on 16 vCPUs (AMD EPYC, Intel Xeon).", "r²SCAN optical spectrum in VASP, 4 runs (100 atoms): 607 to 974 s each on 16 vCPUs (AMD EPYC, Intel Xeon).", "r²SCAN response to a field in VASP, with no result: 5,461 s on 16 vCPUs (AMD EPYC)."]}